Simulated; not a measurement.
{"formula": "FeF3", "space_group": "Pm-3m", "property": "altermagnetism and spin splitting", "method": {"name": "r²SCAN+U (U = 2.5 eV on Fe)", "program": "dft", "known_error": "Its classing of a given order agreed with a second analysis for all 137 antiferromagnets in our tests, so it is as sure as the calculated order and structure."}, "notes": ["In the calculated order, spins are opposed in all of the Fe–Fe pairs at 3.85 Å and in none at 5.45 Å. The real crystal's pattern can be another.", "The remaining notes are on the crystal's structure and ground state.", "In our tests on five chlorides and bromides, the gap in r²SCAN with a U was up to 1.5 eV too narrow. We have tested no fluoride, whose gap may be several eV too narrow.", "r²SCAN+U can choose the wrong magnetic order, or give one to a crystal that really has none."], "values": {"is_altermagnet": false, "largest_spin_moment_within_a_sphere_μB": 4.08}, "measured": ["Measured on FeF3 (pyrochlore, Fd-3m): ordered moment 3.32 μB (for Fe, neutron diffraction).", "Measured on FeF3 (Fd-3m): ordered moment 3.32 μB (for Fe, by neutron scattering)."], "structure": {"cell": {"a": 3.855}, "sites": [["Fe", "1a", 0, 0, 0], ["F", "3d", 0.5, 0, 0]], "relaxed_in": "r²SCAN+U (U = 2.5 eV on Fe)", "starting_structure": "a calculated one from the Materials Cloud three-dimensional crystals database, as copied in the data set Massive Atomic Diversity"}, "ground_state": {"method": "r²SCAN+U", "program": "dft", "energy_above_hull_meV_per_atom": 9, "magnetic_order": "antiferromagnetic"}, "notes_on_the_results": {"notes": ["It isn't an altermagnet, since a translation takes one spin's atoms to the other's, which makes the two spins' bands the same at every k-point. None of the orders that were searched is one.", "The remaining notes are on the crystal's structure and ground state.", "The crystal lies 9 meV per atom above another structure of this formula, a measured one (COD 1000476) in space group R-3c."]}}